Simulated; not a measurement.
{"material": "amorphous SiO₂/largely crystalline HfO₂ with an oxide layer of U, at 10.9×10¹⁴ cations/cm²", "family": "thinner and thicker dipole layers between amorphous silica and largely crystalline hafnia", "design": {"dopant": "U", "codopant": null, "share": 50, "cations": 12}, "added_cations_1e14_per_cm2": {"U": 10.88}, "method": "Learned potentials made this structure. NEP89 quenched the two films, and PET-MAD relaxed them, and then, with every mass set to 25 u, melted the middle of the stack at 5000 K, held it at 3200 K for 4.5 ps, cooled it to 1400 K in 9 ps and then to 100 K, and relaxed it. r²SCAN at 500 eV (PAW, Γ point, dipole correction) then relaxed it for up to 12 steps, towards 0.12 eV/Å. Atoms tagged 0 stayed where the potentials put them, and those tagged 2 moved as one body. The undoped stacks' and crystalline oxides' values were calculated beforehand in the DFT code, with the same PAW files. A threshold shift is the vacuum step of a blank, which is the same stack with a layer of HfO₂, less this stack's. The blank's layer has as many cations as this one. What HSE06 adds to the blank is taken from a blank with eight. No cell was tested for whether bonds still join the silica to the hafnia.", "check_against_measurements": "At this dose the method failed its check. With La, Al and Y, mean shifts from the blank were 0.37 V off, where predicting no shift gives 0.29, though the three came out in the measured order. From the stack with no layer, which wasn't the check's zero, they were 0.20 V off. The measured values were interpolated or scaled from other doses, and the other elements and quantities are unchecked at this one. No measured shift was compared for U.", "limits": "There is no silicon channel, gate metal or fixed charge, and the layer was put at the interface by hand. The potentials have no explicit long-range electrostatics. PET-MAD's energies favour large dipoles more than r²SCAN's do, so it probably exaggerates differences between layers. The slab's free faces can set its gap. The melt's height is fixed by an assumed volume for each oxide, which the added thickness mostly repeats.", "note": "This is one small glass. Its step scatters from glass to glass by 0.6 to 1.2 V, depending on the layer, so only the mean of many is a prediction. A state's shares are as the DFT code divides it among the atoms, and another division would give other shares.", "zero_of_the_shifts": "The blank only adds HfO₂ to HfO₂, which should shift nothing, yet its vacuum step lies 0.41 ± 0.05 V from that of the stack with no layer, for an unknown cause. So the zero of these shifts is unsure by about that much, and those from the blank were mostly more negative than the measured ones. This layer's mean shift is negative from the blank and positive from the stack with no layer, so the calculation doesn't show which way it moves a threshold.", "threshold_shift_of_all_cells_V": {"mean": -0.301, "standard_error": 0.068, "cells": 117, "mean_from_the_stack_with_no_layer": 0.096}, "left_out_of_the_mean_because": "the gap was under 0.2 eV", "r2SCAN": {"vacuum_step_hafnia_less_silica_eV": 0.518, "slab_gap_eV": 0.165, "highest_filled_state_shares": {"Si": 0.0, "O": 0.96, "Hf": 0.04, "U": 0.0}, "lowest_empty_state_shares": {"Si": 0.0, "O": 0.11, "Hf": 0.0, "U": 0.89}, "threshold_shift_V": -2.663, "largest_force_left_eV_per_angstrom": 0.112, "dopants": {"U": {"effective_coordination_number": 3.62, "oxygen_bond_angstrom": 1.944, "share_of_its_oxygens_on_Si": 0.07, "share_of_its_oxygens_on_Hf": 0.44}}, "Si_O_Si_bridges": 43, "oxygens_on_one_Si": 10, "O_O_bonds": 0}, "structure_from_the_learned_potentials": {"cell_angstrom": [10.5, 10.5, 32.0], "elements": "Si O O Si O O Si O O O O O O O O O O O Si Si O Si O O O O Si Si O O Si O O Si Si O Si O Si Si O O O O Si Si O O O O O O O Si Si O O O Si Si Si O O Si O O O Si O O O Si O Hf Hf O Hf O O O Hf O O Hf O O O O O O Hf Hf Hf O O O O Hf O Hf Hf O O Hf Hf O O Hf O Hf Hf O Hf O Hf O Hf O O O O O Hf O O Hf O O O Hf O O O O O O O O O O O Hf O Hf O O U O O O U U U O O O O O O O O O U O O O U O O U O O O U O O O O U U O O U O O O U O O O O O", "tags": "110110010111001001101111011001000100010100000111100100100011011010001010111222122112212221121211222211121221122221121111221122121121211221221112111111111111111111111111111111111111111111111111", "positions_angstrom": [[3.579, 9.876, 11.383], [3.37, 6.756, 9.578], [6.627, 9.704, 5.228], [9.667, 1.783, 11.762], [8.684, 1.984, 17.371], [6.718, 4.893, 7.422], [4.509, 2.993, 8.135], [5.884, 2.937, 8.99], [7.6, 8.615, 7.519], [6.978, 6.072, 12.212], [1.318, 5.863, 14.351], [6.986, 9.996, 9.961], [5.556, 5.339, 5.084], [1.045, 4.351, 5.745], [4.105, 9.874, 9.789], [8.348, 3.036, 8.085], [1.243, 9.675, 5.359], [7.516, 4.764, 9.964], [0.049, 5.883, 10.498], [0.204, 8.68, 6.135], [3.154, 8.304, 11.72], [7.262, 0.005, 11.516], [2.282, 0.311, 11.394], [10.446, 6.688, 9.093], [4.457, 6.346, 7.204], [8.806, 0.41, 11.833], [2.357, 7.479, 10.598], [7.862, 9.688, 6.304], [9.864, 2.401, 6.048], [0.054, 4.352, 10.191], [4.021, 10.445, 8.244], [7.293, 3.114, 5.636], [2.915, 6.08, 5.111], [0.676, 2.968, 9.677], [3.371, 5.82, 8.267], [4.822, 3.277, 6.555], [7.117, 3.914, 8.665], [9.199, 8.911, 9.71], [1.555, 5.878, 6.001], [7.675, 6.163, 10.761], [3.652, 4.265, 8.684], [3.831, 10.454, 5.124], [1.917, 5.953, 7.582], [3.85, 1.557, 8.334], [6.113, 4.17, 6.083], [2.095, 1.84, 11.904], [7.126, 7.34, 9.799], [1.892, 0.693, 15.196], [4.466, 10.229, 12.673], [1.891, 1.73, 5.977], [5.171, 9.845, 7.263], [2.034, 2.728, 10.517], [8.015, 0.734, 6.793], [0.844, 2.901, 6.481], [2.973, 8.447, 21.145], [9.223, 9.119, 5.626], [2.683, 10.059, 7.409], [0.941, 3.118, 8.095], [0.056, 8.302, 9.149], [7.672, 8.746, 9.18], [2.395, 0.167, 5.922], [1.414, 6.341, 11.307], [9.216, 6.33, 11.259], [8.362, 2.306, 6.614], [1.385, 8.608, 9.988], [4.749, 7.971, 5.205], [0.517, 7.113, 5.743], [4.431, 6.442, 5.59], [6.616, 6.064, 14.841], [0.293, 8.938, 7.742], [10.067, 1.888, 10.16], [5.069, 9.499, 5.664], [10.378, 4.304, 18.806], [5.977, 1.911, 22.632], [7.039, 5.146, 19.861], [3.656, 9.136, 25.096], [4.773, 7.388, 25.385], [6.138, 0.385, 26.857], [9.448, 0.469, 14.832], [3.654, 5.641, 25.097], [4.771, 0.386, 25.382], [0.5, 6.013, 20.964], [5.982, 8.224, 17.906], [7.436, 9.13, 26.486], [3.656, 2.138, 25.095], [4.439, 2.185, 21.302], [8.906, 5.634, 25.097], [6.182, 2.13, 24.899], [8.58, 0.38, 26.908], [2.361, 4.243, 19.819], [1.602, 5.939, 19.306], [2.188, 9.135, 26.49], [4.032, 3.173, 19.751], [3.332, 3.888, 26.909], [6.839, 0.188, 17.392], [5.373, 3.812, 23.265], [8.58, 3.879, 26.907], [4.77, 3.889, 25.383], [8.585, 7.382, 26.914], [7.433, 2.13, 26.483], [7.348, 1.543, 18.952], [10.355, 1.735, 20.932], [3.116, 5.252, 22.35], [2.185, 2.137, 26.485], [5.077, 5.569, 22.462], [0.889, 3.887, 26.859], [8.907, 9.13, 25.096], [0.688, 9.147, 22.696], [6.33, 1.245, 11.864], [10.024, 7.382, 25.388], [10.02, 3.882, 25.383], [0.936, 9.125, 24.906], [7.436, 5.631, 26.486], [1.831, 9.635, 20.956], [5.793, 9.213, 22.758], [3.337, 7.389, 26.916], [8.55, 0.259, 21.72], [3.962, 5.068, 15.037], [2.872, 7.306, 19.999], [4.766, 0.389, 23.291], [6.184, 9.128, 24.902], [6.144, 7.382, 26.859], [5.105, 1.515, 13.453], [10.075, 8.242, 14.456], [6.139, 3.885, 26.857], [2.185, 5.637, 26.489], [6.978, 9.11, 12.45], [0.932, 2.13, 24.901], [6.752, 6.386, 21.522], [8.709, 7.269, 21.417], [6.183, 5.632, 24.901], [2.29, 7.8, 22.55], [0.933, 5.631, 24.903], [3.334, 2.317, 12.802], [6.506, 5.511, 17.914], [3.331, 0.388, 26.907], [8.905, 2.129, 25.093], [9.864, 9.028, 21.165], [0.894, 7.381, 26.864], [0.89, 0.387, 26.858], [7.212, 0.279, 23.165], [1.349, 5.812, 22.804], [5.002, 7.408, 23.329], [10.021, 0.381, 25.384], [8.79, 0.091, 19.498], [4.462, 8.994, 21.246], [0.241, 9.73, 18.955], [6.753, 1.029, 20.773], [8.225, 6.873, 19.426], [7.521, 8.827, 21.743], [7.822, 4.356, 13.655], [5.27, 3.894, 16.595], [2.536, 1.277, 16.741], [0.928, 6.114, 17.135], [10.138, 7.375, 23.15], [5.194, 4.728, 20.469], [0.593, 1.852, 12.558], [6.948, 3.596, 15.878], [4.634, 6.533, 12.817], [2.215, 7.963, 15.377], [5.713, 2.715, 18.471], [9.503, 3.452, 15.286], [0.256, 7.315, 15.808], [7.316, 8.54, 15.42], [0.349, 7.87, 19.041], [0.5, 0.923, 18.234], [6.395, 7.661, 13.76], [0.153, 4.115, 23.033], [8.184, 2.46, 22.251], [3.808, 8.435, 16.961], [8.045, 3.378, 19.635], [2.056, 9.481, 17.695], [8.796, 3.032, 12.344], [9.693, 3.451, 21.272], [9.123, 5.566, 13.922], [6.581, 0.764, 14.673], [4.262, 10.145, 16.494], [8.683, 5.095, 21.427], [9.954, 3.709, 17.052], [3.104, 6.396, 13.935], [4.693, 7.855, 14.954], [10.066, 0.211, 23.202], [7.557, 7.37, 17.364], [3.207, 1.628, 18.44], [8.902, 6.162, 16.658], [4.36, 2.242, 15.554], [8.083, 0.253, 15.952], [3.471, 6.756, 17.506], [9.28, 8.864, 17.126], [3.767, 4.161, 17.589], [1.325, 3.046, 16.693], [6.219, 3.427, 13.379]]}, "structure_after_r2SCAN": {"cell_angstrom": [10.5, 10.5, 32.0], "elements": "Si O O Si O O Si O O O O O O O O O O O Si Si O Si O O O O Si Si O O Si O O Si Si O Si O Si Si O O O O Si Si O O O O O O O Si Si O O O Si Si Si O O Si O O O Si O O O Si O Hf Hf O Hf O O O Hf O O Hf O O O O O O Hf Hf Hf O O O O Hf O Hf Hf O O Hf Hf O O Hf O Hf Hf O Hf O Hf O Hf O O O O O Hf O O Hf O O O Hf O O O O O O O O O O O Hf O Hf O O U O O O U U U O O O O O O O O O U O O O U O O U O O O U O O O O U U O O U O O O U O O O O O", "tags": "110110010111001001101111011001000100010100000111100100100011011010001010111222122112212221121211222211121221122221121111221122121121211221221112111111111111111111111111111111111111111111111111", "positions_angstrom": [[3.508, 9.839, 11.382], [3.373, 6.733, 9.582], [6.627, 9.704, 5.228], [9.463, 1.778, 11.678], [8.224, 1.693, 17.225], [6.718, 4.893, 7.422], [4.509, 2.993, 8.135], [5.882, 2.946, 8.992], [7.6, 8.615, 7.519], [6.839, 6.069, 12.142], [1.054, 5.222, 14.1], [6.923, 9.993, 9.83], [5.556, 5.339, 5.084], [1.045, 4.351, 5.745], [4.05, 9.886, 9.798], [8.348, 3.036, 8.085], [1.243, 9.675, 5.359], [7.54, 4.764, 9.951], [0.006, 5.863, 10.523], [0.204, 8.68, 6.135], [3.205, 8.24, 11.686], [7.078, -0.039, 11.41], [2.159, 0.193, 11.446], [10.417, 6.679, 9.127], [4.457, 6.346, 7.204], [8.599, 0.412, 11.774], [2.36, 7.451, 10.586], [7.862, 9.688, 6.304], [9.864, 2.401, 6.048], [0.071, 4.336, 10.224], [4.021, 10.445, 8.244], [7.293, 3.114, 5.636], [2.915, 6.08, 5.111], [0.586, 2.925, 9.651], [3.371, 5.82, 8.267], [4.822, 3.277, 6.555], [7.117, 3.914, 8.665], [9.19, 8.922, 9.709], [1.555, 5.878, 6.001], [7.658, 6.156, 10.753], [3.652, 4.265, 8.684], [3.831, 10.454, 5.124], [1.917, 5.953, 7.582], [3.85, 1.557, 8.334], [6.113, 4.17, 6.083], [1.909, 1.736, 11.882], [7.148, 7.325, 9.772], [1.539, 0.344, 14.9], [4.346, 10.112, 12.736], [1.891, 1.73, 5.977], [5.171, 9.845, 7.263], [1.923, 2.572, 10.47], [8.015, 0.734, 6.793], [0.844, 2.901, 6.481], [2.391, 8.007, 20.785], [9.223, 9.119, 5.626], [2.683, 10.059, 7.409], [0.941, 3.118, 8.095], [0.04, 8.298, 9.149], [7.669, 8.737, 9.158], [2.395, 0.167, 5.922], [1.402, 6.323, 11.331], [9.185, 6.295, 11.316], [8.362, 2.306, 6.614], [1.375, 8.569, 9.994], [4.749, 7.971, 5.205], [0.517, 7.113, 5.743], [4.431, 6.442, 5.59], [6.424, 6.049, 14.68], [0.293, 8.938, 7.742], [9.906, 1.9, 10.087], [5.069, 9.499, 5.664], [9.799, 3.89, 18.531], [5.379, 1.488, 22.385], [6.428, 4.791, 19.646], [3.014, 8.696, 24.788], [4.132, 6.948, 25.077], [5.497, -0.055, 26.549], [9.245, -0.007, 14.772], [3.013, 5.201, 24.788], [4.13, -0.053, 25.074], [-0.102, 5.562, 20.693], [5.544, 7.867, 17.511], [6.795, 8.69, 26.177], [3.014, 1.699, 24.786], [3.886, 1.726, 21.0], [8.265, 5.194, 24.788], [5.541, 1.691, 24.59], [7.94, -0.059, 26.599], [1.74, 3.767, 19.574], [0.985, 5.462, 19.057], [1.547, 8.695, 26.181], [3.434, 2.733, 19.498], [2.69, 3.449, 26.6], [6.355, -0.054, 17.019], [4.72, 3.367, 22.963], [7.939, 3.439, 26.598], [4.129, 3.45, 25.074], [7.944, 6.943, 26.605], [6.792, 1.69, 26.175], [6.783, 1.175, 18.69], [9.504, 1.22, 20.521], [2.512, 4.837, 22.026], [1.544, 1.697, 26.176], [4.475, 5.149, 22.21], [0.248, 3.447, 26.55], [8.266, 8.69, 24.788], [0.122, 8.734, 22.401], [6.052, 1.143, 11.679], [9.384, 6.942, 25.08], [9.38, 3.442, 25.075], [0.295, 8.686, 24.597], [6.795, 5.191, 26.177], [1.258, 9.209, 20.604], [5.191, 8.772, 22.468], [2.696, 6.949, 26.607], [7.956, -0.206, 21.432], [3.711, 4.666, 14.783], [2.281, 6.902, 19.582], [4.16, -0.063, 22.962], [5.543, 8.689, 24.593], [5.502, 6.943, 26.551], [4.928, 1.461, 13.369], [9.739, 7.787, 14.177], [5.498, 3.445, 26.549], [1.544, 5.198, 26.18], [6.795, 9.022, 12.247], [0.291, 1.691, 24.592], [6.137, 6.004, 21.267], [8.142, 6.85, 21.152], [5.542, 5.192, 24.592], [1.688, 7.352, 22.172], [0.292, 5.191, 24.595], [3.124, 2.271, 12.768], [5.916, 5.184, 17.669], [2.69, -0.052, 26.599], [8.264, 1.69, 24.785], [9.313, 8.588, 20.82], [0.253, 6.942, 26.556], [0.249, -0.053, 26.55], [6.629, -0.134, 22.873], [0.767, 5.388, 22.536], [4.344, 6.991, 23.02], [9.38, -0.059, 25.075], [8.201, -0.481, 19.021], [3.888, 8.531, 20.901], [-0.38, 9.212, 18.677], [6.244, 0.602, 20.468], [7.613, 6.519, 19.129], [6.962, 8.398, 21.486], [7.497, 4.226, 13.605], [4.748, 3.553, 16.416], [2.029, 0.837, 16.518], [0.517, 5.584, 16.815], [9.547, 6.965, 22.83], [4.589, 4.306, 20.192], [0.388, 1.8, 12.478], [6.495, 3.491, 15.661], [4.282, 6.096, 12.573], [1.801, 7.401, 15.011], [5.147, 2.307, 18.204], [8.985, 2.905, 15.014], [-0.167, 6.783, 15.499], [6.772, 8.516, 14.986], [-0.261, 7.331, 18.684], [-0.051, 0.349, 17.801], [5.87, 7.617, 13.481], [-0.439, 3.653, 22.673], [7.567, 2.132, 21.998], [3.298, 7.988, 16.747], [7.411, 3.015, 19.401], [1.463, 8.902, 17.263], [8.566, 3.032, 12.213], [9.06, 3.027, 20.988], [8.942, 5.277, 13.998], [6.549, 0.874, 14.421], [3.724, 9.724, 16.319], [8.06, 4.727, 21.139], [9.435, 3.338, 16.758], [2.727, 5.888, 13.617], [4.224, 7.513, 14.667], [9.463, -0.233, 22.871], [7.071, 6.896, 17.042], [2.608, 1.104, 18.255], [8.464, 5.649, 16.511], [4.056, 1.854, 15.372], [7.782, -0.047, 15.774], [3.194, 6.239, 17.112], [8.746, 8.304, 16.77], [3.149, 3.621, 17.328], [0.773, 2.603, 16.438], [5.904, 3.412, 13.092]]}, "run_times": ["melt and quench of 2 cells with the learned potential PET-MAD, 64 runs (192 atoms): 3,184 to 7,906 s each on 4 vCPUs (AMD EPYC, Intel Xeon).", "r²SCAN relaxation, 128 runs (192 atoms): 1,016 to 10,690 s each on 16 vCPUs (AMD EPYC, Intel Xeon).", "HSE06 single point, 4 runs (192 atoms): 844 to 1,442 s each on 16 vCPUs (AMD EPYC)."]}